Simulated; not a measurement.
{"formula": "CsTlI4", "space_group": "P2_1/c", "property": "lattice thermal conductivity", "of": {"temperature_K": 600}, "method": {"name": "the phonons' Boltzmann equation with three-phonon, four-phonon and isotope scattering, and wave-like tunnelling between branches, on forces from r²SCAN+rVV10", "program": "The DFT code, phono3py 4.13 and FourPhonon 1.3, with our own scripts for the force constants", "known_error": "In our tests near 300 K, some in PBEsol, crystals that were too anharmonic for this method or had imaginary modes came out at 0.3 to 4 times the measured value."}, "notes": ["The crystal is taken as perfectly ordered, and any mixing of its elements on one kind of site, as in a solid solution, would usually lower the conductivity, and greatly if their masses differ widely.", "An element's sites are numbered in the order in which the structure lists them.", "Wavevectors q are in the reciprocal axes of the conventional cell.", "The vibrations are calculated without spin–orbit coupling, which can shift them with such heavy atoms.", "The remaining notes are on the crystal's structure and ground state.", "The gap of a halide in r²SCAN+rVV10 is typically 25 to 35% too narrow, by our tests.", "With spin–orbit coupling a gap in r²SCAN+rVV10 is usually too narrow, so it needn't be nearer the real one than the gap without."], "caution": "Some of these results are doubtful; see the notes after them.", "values": {"conductivity_W_per_m_K": null}, "structure": {"cell": {"a": 7.224, "b": 18.66, "c": 8.445, "beta": 104.43}, "sites": [["Cs", "4e", 0.1898, 0.1322, 0.2902], ["Tl", "4e", 0.1876, 0.6276, 0.7965], ["I", "4e", 0.209, 0.1564, 0.7931], ["I", "4e", 0.2758, 0.5459, 0.0857], ["I", "4e", 0.2768, 0.5441, 0.5521], ["I", "4e", 0.3492, 0.7367, 0.3635]], "relaxed_in": "r²SCAN+rVV10", "starting_structure": "a calculated one from the Materials Project"}, "ground_state": {"method": "r²SCAN+rVV10", "program": "dft", "energy_above_hull_meV_per_atom": 24, "magnetic_order": "none"}, "notes_on_the_results": {"notes": ["The conductivity isn't settled, since in displacements as large as thermal motion's at 600 K the cubic forces are 37.8% of the harmonic ones, and we trust force constants of the lattice at rest only up to 30%. The fitted force constants give no imaginary phonon.", "Its phonons' widths are on average 53.0% of their frequencies, counting none as over 100%, where we trust this perturbation theory only up to 8%. Without four-phonon scattering, whose calculated rates are unsure once they are so high, the mean width would be 23.8%. The solution itself came to 0.10 W/(m K), as a mean over directions. That and the figures below may be far off, and count as no values. In our tests, crystals that were too anharmonic mostly came out at 0.4 to 0.9 times their measured conductivities, but CuI at 4 times. The force constants were fitted to the forces in 70 randomly displaced supercells, with Born charges found by perturbation theory with r²SCAN.", "By direction, the solution came to 0.10 W/(m K) along a, 0.10 along b and 0.09 along c.", "The heat capacity is 0.90 MJ/(m³ K). In displacements as large as classical thermal motion's, the cubic forces are 38% of the harmonic ones. The strongest bonds set that figure, which says little of a loosely held atom. Over all the modes, most of which carry little heat, the phonons' widths are on average 53.0% of their frequencies, and would be 23.8% without four-phonon scattering. Four-phonon collisions make 53% of the scattering of those that carry the heat.", "Half of the heat is carried by phonons below 16 cm⁻¹, and nine tenths below 63, in a spectrum that reaches 163 and whose widest gap runs from 71 to 121. Half is carried by free paths of over 0.27 nm, in modes that hold 2.2% of the heat capacity. Half is carried by phonons that are faster than 0.67 km/s, and half by those that live longer than 0.40 ps. These medians follow whichever modes still carry the heat, so more scattering can raise them.", "By frequency, in steps of 20 cm⁻¹ from zero, the shares of the heat are 58, 19, 12, 4, 0, 0, 1 and 7%. By branch, counted from the lowest at each wavevector, the first 6 carry 12, 15, 13, 12, 5 and 2%, and the other 66 together 41%.", "These are the 8 modes with the largest shares of the heat on this mesh of 243 wavevectors, each with its number of equivalent wavevectors, its frequency, speed and lifetime, and their joint share: branch 4 at q = (1/9, 0, 0), ×2, 11 cm⁻¹, 2.0 km/s, 1.9 ps, 3.6%; branch 4 at q = (0, 0, 1/9), ×2, 9 cm⁻¹, 1.9 km/s, 2.3 ps, 3.2%; branch 3 at q = (1/9, 1/3, 0), ×4, 10 cm⁻¹, 1.2 km/s, 2.0 ps, 2.6%; branch 3 at q = (0, 1/3, 0), ×2, 6 cm⁻¹, 0.92 km/s, 3.7 ps, 2.0%; branch 2 at q = (1/9, 0, −1/9), ×2, 7 cm⁻¹, 1.3 km/s, 2.5 ps, 1.9%; branch 1 at q = (1/9, 0, 0), ×2, 3 cm⁻¹, 0.63 km/s, 7.9 ps, 1.5%; branch 2 at q = (0, 0, 1/9), ×2, 4 cm⁻¹, 1.4 km/s, 1.8 ps, 1.4%; branch 4 at q = (1/9, 0, −1/9), ×2, 10 cm⁻¹, 1.6 km/s, 1.2 ps, 1.3%. The modes nearest Γ also stand for the longer waves that the mesh misses, so their shares, and those of the lowest frequencies, depend on the mesh. The four-phonon rates are sampled at random, so the lifetime and share of a mode that is scattered mostly that way can be far off.", "It would be 18% higher without four-phonon scattering, the same with one isotope of each element, and the same by relaxation times, which treat every collision as resisting the flow. Tunnelling between modes gives 89% of it, or 0.09 W/(m K), which is left out of the shares of the heat above. In grains of 100 nm, whose walls scatter every phonon, it is 0.10 W/(m K), or 100% as much. That includes 0.09 W/(m K) of tunnelling, which was calculated again with the walls' scattering added to the modes' widths. Of the heat in those grains, tunnelling aside, half is carried below 16 cm⁻¹ and nine tenths below 63, and the lowest three branches carry 40%. With tunnelling, the conductivity within such a grain is 0.10 W/(m K) along a, 0.10 along b and 0.09 along c. Tunnelling isn't calculated again for the mean values without four-phonon scattering and with one isotope of each element, but is held at 0.09 W/(m K).", "By the fitted force constants, the lowest optical mode at Γ is 2 cm⁻¹, with 70% of its kinetic energy on I (30% on I1 and 20% on I4) and 20% on Tl; and the lowest mode of the waves that double the cell, at q = (0, 1/2, 0), is 3 cm⁻¹, with 65% of its kinetic energy on I (24% on I1 and 18% on I4), 23% on Tl and 11% on Cs. Under 40 cm⁻¹ the fit can be off by tens of cm⁻¹, and can hide a weak instability. A mode can be low because its atoms are heavy, so these shares needn't show which atom is held most loosely.", "At 600 K its phonons are strongly damped. Heat then also shifts their frequencies, which is left out, and can change the value by a third or more.", "In its harmonic spectrum, by frozen waves, a mode at Γ or on the zone's boundary is too soft, beside the calculation's noise, to be sure of its frequency or that it's real.", "The remaining notes are on the crystal's structure and ground state.", "The ground state's band edges weren't searched for again with spin–orbit coupling, so its gap with that may be too wide."]}, "run_times": {"this_property": ["Drawing of randomly displaced supercells: 1 s on 4 vCPUs (AMD EPYC).", "r²SCAN+rVV10 single point, 74 runs: from 16 s (72 atoms, 2 k-points) to 3.7 min (120 atoms, 2×2×2 k-mesh) on 16 vCPUs (Intel Xeon), summing to 74 min.", "r²SCAN DFPT permittivity and Born charges with their ground state (24 atoms, 20 k-points, further k-points of its own for the field's response): 10 s on one H100 GPU.", "phono3py and FourPhonon, phonon Boltzmann transport with three-phonon scattering and randomly sampled four-phonon processes, after a fit of force constants to given forces (24 atoms, 243 three-phonon q-points): 8.5 min on 16 vCPUs (AMD EPYC).", "Together these used 22 vCPU-hours and 10 s of an H100."]}}